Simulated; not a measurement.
{"formula": "Y2TiO5", "space_group": "Pnma", "property": "Raman spectrum", "method": {"name": "harmonic modes at Γ, from force constants, Born charges and Raman tensors by perturbation theory in r²SCAN, with Placzek's formula for a powder's areas at 532 nm and 300 K, off resonance", "program": "The DFT code, with our own scripts for the modes, their symmetries and their areas", "known_error": "In our tests on 40 insulators, half of 110 measured Raman lines were met within 1.4%, and nine in ten within 7%; the line of largest area was the one that is measured strongest in 8 of 10 crystals (whose spectra we took from memory), and no efficiency was set against a measured one."}, "notes": ["Strongest means of largest area. Widths aren't calculated, and a narrow line may stand taller.", "Only a few kinds of bond are examined in naming a mode's motion, so it may also stretch others.", "The remaining notes are on the crystal's structure and ground state.", "In a wide-gap oxide of Ti, V, Nb, Ta, Mo or W, the gap in r²SCAN is typically 0 to 15% below the measured edge of absorption, by our tests."], "values": {"lines_allowed_by_symmetry": 48, "strongest_line_cm-1": 798, "strongest_line_percent_of_area": 18, "strongest_line_efficiency_1e-9_per_cm_per_sr": 160, "total_efficiency_1e-9_per_cm_per_sr": 930, "lines": [{"frequency_cm-1": 87, "symmetry": "Ag", "area_percent_of_strongest": 6, "kinetic_energy_and_motion": "Y 46%, O 27%, Ti 27%"}, {"frequency_cm-1": 96, "symmetry": "Ag", "area_percent_of_strongest": 9, "kinetic_energy_and_motion": "Y 67%, O 22%"}, {"frequency_cm-1": 97, "symmetry": "B2g", "area_percent_of_strongest": "<1", "kinetic_energy_and_motion": "Y 56%, O 33%"}, {"frequency_cm-1": 104, "symmetry": "B3g", "area_percent_of_strongest": "<1", "kinetic_energy_and_motion": "Y 68%, O 19%"}, {"frequency_cm-1": 108, "symmetry": "B1g", "area_percent_of_strongest": 11, "kinetic_energy_and_motion": "Y 54%, Ti 29%, O 17%"}, {"frequency_cm-1": 138, "symmetry": "Ag", "area_percent_of_strongest": 22, "kinetic_energy_and_motion": "Y 78%"}, {"frequency_cm-1": 140, "symmetry": "B1g", "area_percent_of_strongest": 4, "kinetic_energy_and_motion": "Y 91%"}, {"frequency_cm-1": 144, "symmetry": "B3g", "area_percent_of_strongest": 3, "kinetic_energy_and_motion": "Y 75%"}, {"frequency_cm-1": 159, "symmetry": "B2g", "area_percent_of_strongest": 5, "kinetic_energy_and_motion": "Y 70%, O 25%"}, {"frequency_cm-1": 174, "symmetry": "B3g", "area_percent_of_strongest": "<1", "kinetic_energy_and_motion": "Ti 54%, Y 38%"}, {"frequency_cm-1": 179, "symmetry": "B2g", "area_percent_of_strongest": 14, "kinetic_energy_and_motion": "Y 75%"}, {"frequency_cm-1": 188, "symmetry": "Ag", "area_percent_of_strongest": 11, "kinetic_energy_and_motion": "O 56%, Y 34%"}, {"frequency_cm-1": 193, "symmetry": "B1g", "area_percent_of_strongest": 24, "kinetic_energy_and_motion": "Ti 51%, Y 44%"}, {"frequency_cm-1": 202, "symmetry": "B2g", "area_percent_of_strongest": 2, "kinetic_energy_and_motion": "Y 70%, O 19%"}, {"frequency_cm-1": 231, "symmetry": "Ag", "area_percent_of_strongest": 24, "kinetic_energy_and_motion": "Y 61%, O 26%"}, {"frequency_cm-1": 239, "symmetry": "B2g", "area_percent_of_strongest": "<1", "kinetic_energy_and_motion": "O 68%, Y 23%"}, {"frequency_cm-1": 246, "symmetry": "Ag", "area_percent_of_strongest": 61, "kinetic_energy_and_motion": "O 83%"}, {"frequency_cm-1": 252, "symmetry": "B2g", "area_percent_of_strongest": 1, "kinetic_energy_and_motion": "Y 63%, O 22%"}, {"frequency_cm-1": 266, "symmetry": "B2g", "area_percent_of_strongest": "<1", "kinetic_energy_and_motion": "O 67%, Ti 29%"}, {"frequency_cm-1": 270, "symmetry": "Ag", "area_percent_of_strongest": 16, "kinetic_energy_and_motion": "O 53%, Y 36%"}, {"frequency_cm-1": 290, "symmetry": "Ag", "area_percent_of_strongest": 12, "kinetic_energy_and_motion": "Y 53%, O 38%"}, {"frequency_cm-1": 295, "symmetry": "B2g", "area_percent_of_strongest": 2, "kinetic_energy_and_motion": "O 62%, Ti 23%"}, {"frequency_cm-1": 302, "symmetry": "B1g", "area_percent_of_strongest": 1, "kinetic_energy_and_motion": "O 96%"}, {"frequency_cm-1": 304, "symmetry": "B3g", "area_percent_of_strongest": "<1", "kinetic_energy_and_motion": "O 89%"}, {"frequency_cm-1": 314, "symmetry": "B3g", "area_percent_of_strongest": 11, "kinetic_energy_and_motion": "O 90%"}, {"frequency_cm-1": 330, "symmetry": "B1g", "area_percent_of_strongest": 54, "kinetic_energy_and_motion": "O 94%"}, {"frequency_cm-1": 358, "symmetry": "B3g", "area_percent_of_strongest": "<1", "kinetic_energy_and_motion": "O 89%"}, {"frequency_cm-1": 377, "symmetry": "B1g", "area_percent_of_strongest": 8, "kinetic_energy_and_motion": "O 91%"}, {"frequency_cm-1": 383, "symmetry": "Ag", "area_percent_of_strongest": 11, "kinetic_energy_and_motion": "O 97%"}, {"frequency_cm-1": 384, "symmetry": "B2g", "area_percent_of_strongest": 12, "kinetic_energy_and_motion": "O 96%"}, {"frequency_cm-1": 392, "symmetry": "Ag", "area_percent_of_strongest": 34, "kinetic_energy_and_motion": "O 95%"}, {"frequency_cm-1": 394, "symmetry": "B2g", "area_percent_of_strongest": "<1", "kinetic_energy_and_motion": "O 84%"}, {"frequency_cm-1": 432, "symmetry": "B1g", "area_percent_of_strongest": 1, "kinetic_energy_and_motion": "O 96%"}, {"frequency_cm-1": 452, "symmetry": "B2g", "area_percent_of_strongest": "<1", "kinetic_energy_and_motion": "O 86%"}, {"frequency_cm-1": 458, "symmetry": "Ag", "area_percent_of_strongest": 3, "kinetic_energy_and_motion": "O 68%, Ti 31%"}, {"frequency_cm-1": 470, "symmetry": "B3g", "area_percent_of_strongest": 3, "kinetic_energy_and_motion": "O 98%"}, {"frequency_cm-1": 477, "symmetry": "Ag", "area_percent_of_strongest": 1, "kinetic_energy_and_motion": "O 89%"}, {"frequency_cm-1": 486, "symmetry": "B2g", "area_percent_of_strongest": 2, "kinetic_energy_and_motion": "O 92%"}, {"frequency_cm-1": 508, "symmetry": "Ag", "area_percent_of_strongest": 7, "kinetic_energy_and_motion": "O 86%"}, {"frequency_cm-1": 519, "symmetry": "B2g", "area_percent_of_strongest": 15, "kinetic_energy_and_motion": "O 94%"}, {"frequency_cm-1": 567, "symmetry": "Ag", "area_percent_of_strongest": "<1", "kinetic_energy_and_motion": "O 83%, Ti 17%; stretches Ti–O"}, {"frequency_cm-1": 608, "symmetry": "B3g", "area_percent_of_strongest": 1, "kinetic_energy_and_motion": "O 97%; stretches Ti–O"}, {"frequency_cm-1": 614, "symmetry": "B1g", "area_percent_of_strongest": 53, "kinetic_energy_and_motion": "O 97%; stretches Ti–O"}, {"frequency_cm-1": 670, "symmetry": "B2g", "area_percent_of_strongest": 3, "kinetic_energy_and_motion": "O 82%; stretches Ti–O"}, {"frequency_cm-1": 672, "symmetry": "Ag", "area_percent_of_strongest": 14, "kinetic_energy_and_motion": "O 81%, Ti 18%; stretches Ti–O"}, {"frequency_cm-1": 717, "symmetry": "B2g", "area_percent_of_strongest": 5, "kinetic_energy_and_motion": "O 79%, Ti 19%; stretches Ti–O"}, {"frequency_cm-1": 798, "symmetry": "Ag", "area_percent_of_strongest": 100, "kinetic_energy_and_motion": "O 82%, Ti 17%; stretches Ti–O"}, {"frequency_cm-1": 837, "symmetry": "B2g", "area_percent_of_strongest": 2, "kinetic_energy_and_motion": "O 77%, Ti 23%; stretches Ti–O"}], "optical_modes_by_where_symmetry_allows_them": {"Raman": "16Ag + 8B1g + 16B2g + 8B3g", "infrared": "15B1u + 7B2u + 15B3u", "neither Raman nor infrared": "8Au"}, "mean_electronic_permittivity": 4.13}, "structure": {"cell": {"a": 10.34, "b": 3.687, "c": 11.242}, "sites": [["Y", "4c", 0.1158, 0.25, 0.2232], ["Y", "4c", 0.1363, 0.25, 0.5563], ["Ti", "4c", 0.1735, 0.25, 0.8809], ["O", "4c", 0.0063, 0.25, 0.846], ["O", "4c", 0.2248, 0.25, 0.0429], ["O", "4c", 0.256, 0.25, 0.7299], ["O", "4c", 0.2653, 0.25, 0.3836], ["O", "4c", 0.4944, 0.25, 0.1052]], "relaxed_in": "r²SCAN", "starting_structure": "a calculated one from the Materials Project"}, "ground_state": {"method": "r²SCAN", "program": "dft", "energy_above_hull_meV_per_atom": 0, "magnetic_order": "none"}, "notes_on_the_results": {"notes": ["In the vibration at 798 cm⁻¹, with the largest move of an atom taken as 0.1 Å, the first-order changes of length include −0.01 to +0.13 Å for Ti–O (1.77 to 1.95 Å long, and changing most at 1.77) and −0.06 to 0.00 Å for Y–O (2.27 to 2.38 Å long, and changing most at 2.37).", "A separate calculation of its harmonic spectrum, by frozen waves, found no imaginary mode at its own wavevectors."]}, "run_times": {"this_property": ["r²SCAN DFPT Γ-point phonons, permittivity and Born charges with their ground state (32 atoms, 24 k-points, further k-points of its own for the field's response): 83 s on 16 vCPUs (AMD EPYC).", "r²SCAN DFPT Raman tensors and χ⁽²⁾ with their ground state (32 atoms, 6 k-points, 20-point k-mesh for the density and further k-points of its own for the field's response): 2.6 min on 16 vCPUs (AMD EPYC).", "Together these used 63 vCPU-minutes."]}}